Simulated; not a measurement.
{"formula": "MgB7", "space_group": "Imma", "property": "lattice thermal conductivity", "of": {"temperature_K": 600}, "method": {"name": "the phonons' Boltzmann equation with three-phonon, four-phonon and isotope scattering, and wave-like tunnelling between branches, on forces from r²SCAN", "program": "The DFT code, phono3py 4.13 and FourPhonon 1.3, with our own scripts for the force constants", "known_error": "In our test of r²SCAN near 300 K on 44 crystals that are bonded in three dimensions, it lay typically 13% above single crystals' measured values and 50% above polycrystals', and one in ten was off by a factor of 2."}, "notes": ["The conductivity is a mean over directions, for the perfect lattice as it is at 0 K, whether or not that survives to this temperature.", "The force constants were fitted to the forces in 46 randomly displaced supercells, with Born charges found by perturbation theory with r²SCAN.", "The strongest bonds set the cubic forces' share, which says little of a loosely held atom.", "The carriers' medians are weighted by the heat that each mode carries, and that of the free path needn't be the product of the other two. These medians follow whichever modes still carry the heat, so more scattering can raise them.", "Branches are counted from the lowest at each wavevector.", "The phonons' mesh has 150 wavevectors, and a listed mode's share of the heat is that of all its equivalent wavevectors together. The modes nearest Γ also stand for the longer waves that the mesh misses, so their shares, and those of the lowest frequencies, depend on the mesh. The four-phonon rates are sampled at random, so the lifetime and share of a mode that is scattered mostly that way can be far off.", "Tunnelling between branches is in the conductivity, and is left out of the shares of the heat and of the medians. Tunnelling isn't calculated again for any figure in grains, with one isotope or without four-phonon scattering.", "The grains' walls are taken to scatter every phonon.", "Wavevectors q are in the reciprocal axes of the conventional cell.", "The remaining notes are on the crystal's structure and ground state.", "The gap in r²SCAN is typically 20 to 30% too narrow, by our tests."], "values": {"conductivity_W_per_m_K": 5.8, "conductivity_by_axis_W_per_m_K": {"a": 6.9, "b": 4.1, "c": 6.4}, "isotopically_pure_conductivity_W_per_m_K": 6.3, "conductivity_in_100_nm_grains_W_per_m_K": 5.3, "lattice_thermal_diffusivity_mm2_per_s": 1.4, "isochoric_heat_capacity_MJ_per_m3_K": 4.27, "heat_carriers": {"median_free_path_nm": 5.4, "median_speed_km_per_s": 4.0, "median_lifetime_ps": 1.3, "percent_of_heat_capacity_that_carries_half_the_heat": 2.3}, "frequency_below_which_heat_is_carried_cm-1": {"50%": 258, "90%": 604}, "percent_of_heat_by_frequency_cm-1": {"0 to 100": 13, "100 to 200": 31, "200 to 300": 13, "300 to 400": 18, "400 to 500": 11, "500 to 600": 5, "600 to 700": 7, "over 700": 4}, "percent_of_heat_by_branch": {"1": 5, "2": 5, "3": 13, "4": 6, "5": 7, "6": 4, "7 to 96": 60}, "modes_that_carry_the_most_heat": [{"branch": 3, "at": "q = (0, 0, 1/5)", "equivalent_wavevectors": 2, "frequency_cm-1": 83, "speed_km_per_s": 9.4, "lifetime_ps": 7.8, "percent_of_heat": 4.5}, {"branch": 4, "at": "q = (0, 0, 1/5)", "equivalent_wavevectors": 2, "frequency_cm-1": 103, "speed_km_per_s": 12, "lifetime_ps": 4.2, "percent_of_heat": 3.7}, {"branch": 7, "at": "q = (1/5, 0, 1/5)", "equivalent_wavevectors": 4, "frequency_cm-1": 187, "speed_km_per_s": 8.8, "lifetime_ps": 2.8, "percent_of_heat": 3.3}, {"branch": 3, "at": "q = (0, 1/3, 1/5)", "equivalent_wavevectors": 4, "frequency_cm-1": 123, "speed_km_per_s": 8.3, "lifetime_ps": 2.5, "percent_of_heat": 2.5}, {"branch": 3, "at": "q = (0, 1/3, 0)", "equivalent_wavevectors": 2, "frequency_cm-1": 95, "speed_km_per_s": 8.3, "lifetime_ps": 3.5, "percent_of_heat": 2.3}, {"branch": 5, "at": "q = (1/5, 1/3, 1/5)", "equivalent_wavevectors": 8, "frequency_cm-1": 150, "speed_km_per_s": 5.8, "lifetime_ps": 2.2, "percent_of_heat": 2.0}, {"branch": 3, "at": "q = (1/5, 0, 1/5)", "equivalent_wavevectors": 4, "frequency_cm-1": 123, "speed_km_per_s": 5.9, "lifetime_ps": 3.0, "percent_of_heat": 1.6}, {"branch": 6, "at": "q = (1/5, 0, 0)", "equivalent_wavevectors": 2, "frequency_cm-1": 160, "speed_km_per_s": 11, "lifetime_ps": 1.2, "percent_of_heat": 1.5}], "heat_capacity_weighted_anharmonic_linewidth_percent_of_frequency": 1.6, "cubic_forces_at_classical_thermal_displacements_percent_of_harmonic": 17, "four_phonon_percent_of_heat_carrying_phonons_scattering": 16, "tunnelling_percent_of_conductivity": 19}, "structure": {"cell": {"a": 5.957, "b": 10.436, "c": 8.1}, "sites": [["Mg", "4c", 0.25, 0.25, 0.25], ["Mg", "4e", 0, 0.25, 0.6348], ["B", "8h", 0, 0.0825, 0.1761], ["B", "8h", 0, 0.1411, 0.3843], ["B", "8h", 0, 0.1662, 0.9755], ["B", "16j", 0.1557, 0.0637, 0.8368], ["B", "16j", 0.2468, 0.078, 0.0447]], "relaxed_in": "r²SCAN", "starting_structure": "a measured one from the Crystallography Open Database"}, "ground_state": {"method": "r²SCAN", "program": "dft", "energy_above_hull_meV_per_atom": 0, "magnetic_order": "none"}, "notes_on_the_results": {"notes": ["The conductivity would be 29% higher without four-phonon scattering, and 1% lower in the relaxation-time approximation.", "Our own correction for the longest sound waves, which phono3py's mesh samples poorly, gives 8% of the conductivity.", "A separate calculation of its harmonic spectrum, by frozen waves, found no imaginary mode at its own wavevectors."]}, "run_times": {"this_property": ["Drawing of randomly displaced supercells: 4 s on 4 vCPUs (AMD EPYC).", "r²SCAN single point, 43 runs: from 8 s (96 atoms, 2×2×2 k-mesh) to 72 s (160 atoms, 9 k-points) on 16 vCPUs, summing to 18 min.", "r²SCAN single point, 4 runs: from 39 s (96 atoms, 12 k-points) to 5.2 min (160 atoms, 2×2×2 k-mesh) on 4 vCPUs, summing to 7.9 min.", "r²SCAN single point, 3 runs: from 3 s (128 atoms, 9 k-points) to 4 s (160 atoms, 2×2×2 k-mesh) on one H100 GPU, summing to 10 s.", "r²SCAN DFPT permittivity and Born charges with their ground state (32 atoms, 72 k-points, 288-point k-mesh for the field's response in a reduced basis): 77 s on 16 vCPUs (AMD EPYC).", "phono3py and FourPhonon, phonon Boltzmann transport with three-phonon scattering and randomly sampled four-phonon processes, after a fit of force constants to given forces (32 atoms, 150 three-phonon q-points): 5.4 min on 16 vCPUs (AMD EPYC).", "Together these used 7.1 vCPU-hours and 10 s of an H100."]}}